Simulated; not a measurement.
{"formula": "GaP", "space_group": "F-43m", "property": "the optical frequencies, with the atoms that move in each", "method": {"name": "lattice dynamics at Γ, starting from the crystal as relaxed in rev-vdW-DF2", "program": "VASP 6.6.1", "run_in": "rev-vdW-DF2", "as_run": ["VASP calculated the vibrations at Γ from displacements in rev-vdW-DF2, for the relaxed crystal."], "in_general": "The harmonic frequencies at the zone centre of the primitive cell are calculated in the ground state's own method and magnetic order, for a metal or an insulator. They leave out the longitudinal shift, anharmonicity and the rest of the zone, so they can't show that a crystal is stable. Against 15 or more crystals' measurements, r²SCAN's and HSE06's highest frequency was typically 2 or 3% off, more if soft. Our DFT code gives the force constants, or VASP the forces on displaced atoms, from which our own scripts take them. The scripts impose the crystal's symmetry and the acoustic sum rule, and find the modes."}, "notes": ["VASP calculated the vibrations at Γ from displacements in rev-vdW-DF2, for the relaxed crystal."], "values": {"lowest_optical_vibration_at_Γ_in_cm⁻¹": 349, "highest_vibration_at_Γ_without_the_longitudinal_shift_in_cm⁻¹": 349}, "structure": {"cell": {"a": 5.484}, "sites": [["Ga", "4a", 0, 0, 0], ["P", "4c", 0.25, 0.25, 0.25]], "relaxed_in": "rev-vdW-DF2", "starting_structure": "a measured one from the Crystallography Open Database"}, "notes_on_the_results": {"notes": ["Optical vibrations at Γ in cm⁻¹: 349 (×3). Its kinetic energy is 69% P and 31% Ga. In a polar crystal these are the transverse frequencies.", "Each element's frequency in cm⁻¹, if one of its atoms moved in every primitive cell, all in step, with the other atoms held, as a root mean square over sites and directions: Ga 193 and P 290. That leaves out the forces between an atom and its own copies, the nearest 3.9 Å away, so an atom that moved alone could be far faster. The root mean square of all the frequencies at Γ, with the three acoustic ones as zero, is 247 cm⁻¹."]}, "run_times": {"this_calculation": ["VASP, rev-vdW-DF2 forces in one displaced cell for Γ phonons, 2 runs (2 atoms, 7×7×7 k-mesh): 20 to 22 s each on 16 vCPUs (AMD EPYC)."]}}